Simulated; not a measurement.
{"formula": "Y4IrAg3", "space_group": "P4/mmm", "property": "Mössbauer parameters", "of": {"nucleus": "193Ir"}, "method": {"name": "r²SCAN", "program": "dft", "known_error": "In our tests its isomer shifts missed 7 measured ones by 0.12 mm/s on average, of a range of 2.5, but none was in an alloy."}, "notes": ["The parameters are for atoms at rest. They are calculated with harder PAW data than usual. Velocities are for the γ ray of 73 keV.", "The isomer shift is against Ir metal, from the density at the nucleus by a straight line that is fitted to the measured shifts of 7 sites. So few sites make the known error itself unsure, and five of them are complex ions, which we calculated in salts of our own choice. We have compared this nucleus's splitting with measurement in only one oxide, where they agreed.", "Spin–orbit coupling is left out, which can move the gradients at and beside Ir. In our tests it moved some heavy elements' by next to nothing, and Bi's in Bi₂Se₃ by over half."], "caution": "Some of these results are doubtful; see the notes after them.", "structure": {"cell": {"a": 3.539, "c": 14.541}, "sites": [["Y", "2g", 0, 0, 0.1122], ["Y", "2g", 0, 0, 0.3716], ["Ir", "1c", 0.5, 0.5, 0], ["Ag", "1d", 0.5, 0.5, 0.5], ["Ag", "2h", 0.5, 0.5, 0.2449]], "relaxed_in": "r²SCAN", "starting_structure": "a calculated one from the Alexandria database"}, "values": {"sites": {"Ir": {"isomer_shift_mm_per_s": 1.67, "quadrupole_splitting_mm_per_s": null}}}, "ground_state": {"method": "r²SCAN", "program": "dft", "energy_above_hull_meV_per_atom": 27, "magnetic_order": "none"}, "notes_on_the_results": {"notes": ["At Ir the quadrupole splitting comes out as 0.18 mm/s in size. That isn't given as a value, since a coarser mesh of k-points changes it by 0.15 mm/s.", "The remaining notes are on the crystal's structure and ground state.", "The crystal lies 27 meV per atom above another structure of this formula, one built by analogy with a form of Y₄Ag₃In, in space group R-3m."]}, "run_times": {"this_property": ["r²SCAN single point with electric field gradients (8 atoms, 2,048 k-points, 800 eV cutoff): 36 s on 16 vCPUs (AMD EPYC).", "r²SCAN single point with electric field gradients (8 atoms, 972 k-points, 800 eV cutoff): 62 s on 4 vCPUs (Intel Xeon).", "Together these used 14 vCPU-minutes."]}}